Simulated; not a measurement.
{"formula": "MnCr2S4", "space_group": "C2/m", "property": "electric field gradients and quadrupole couplings", "method": {"name": "r²SCAN", "program": "dft", "known_error": "In our tests on 74 crystals, none a known magnet or with a U, 83 quadrupole couplings lay typically 10% from the measured ones, but small ones can be far off, and in four salts with nearly degenerate d orbitals Fe's Mössbauer splittings were mostly 1.6 to 3 times too large."}, "notes": ["The gradients are for atoms at rest. Vzz is the tensor's principal value of largest size. A coupling is the size of eQVzz/h, for the isotope's tabulated quadrupole moment Q (Stone, IAEA, INDC(NDS)-0833, 2021). A site's number counts its element's sites in the structure's order.", "The gradients are those of the magnetic state, whose order, uneven filling of the orbitals or slight distortion can give a site a gradient or an asymmetry that the structure's symmetry forbids. Where it makes a site's atoms differ, the largest is given. An NQR line leaves out the hyperfine field of that order, which would split it.", "The remaining notes are on the crystal's structure and ground state.", "A real form can lie above another if it is made at high pressure or temperature. DFT can also misrank two forms, as r²SCAN puts rutile above anatase, and hcp Co above bcc.", "r²SCAN can choose the wrong magnetic order, or give one to a crystal that really has none."], "caution": "Some of these results are doubtful; see the notes after them.", "values": {"sites": {"Mn": {"Vzz_1e21_V_per_m2": -2.04, "asymmetry": 0.47, "Vzz_axis": "along a", "isotope": "55Mn", "quadrupole_coupling_size_MHz": 16.3, "highest_NQR_line_MHz": 4.69}, "Cr": {"Vzz_1e21_V_per_m2": -0.77, "asymmetry": 0.17, "isotope": "53Cr", "quadrupole_coupling_size_MHz": 2.78, "highest_NQR_line_MHz": 1.4}, "S1": {"Vzz_1e21_V_per_m2": -1.77, "asymmetry": 0.91, "isotope": "33S", "quadrupole_coupling_size_MHz": 2.97, "highest_NQR_line_MHz": 1.68}, "S2": {"Vzz_1e21_V_per_m2": -1.57, "asymmetry": 0.83, "isotope": "33S", "quadrupole_coupling_size_MHz": 2.64, "highest_NQR_line_MHz": 1.46}}}, "structure": {"cell": {"a": 13.149, "b": 3.504, "c": 5.971, "beta": 117.55}, "sites": [["Mn", "2a", 0, 0, 0], ["Cr", "4i", 0.2571, 0, 0.2411], ["S", "4i", 0.1299, 0, 0.7982], ["S", "4i", 0.3597, 0, 0.6995]], "relaxed_in": "r²SCAN", "starting_structure": "a calculated one from the Materials Project"}, "ground_state": {"method": "r²SCAN", "program": "dft", "energy_above_hull_meV_per_atom": 32, "magnetic_order": "antiferromagnetic"}, "notes_on_the_results": {"notes": ["By Löwdin's projections, Mn's d orbitals hold 5.36 electrons, and dxy + dx²−y² − (dxz + dyz)/2 − dz² is −0.03, with z along the axis of Vzz. These counts move charge from anions to cations, so they compare only between sites with like neighbours, and to about 0.03 electron. A positive imbalance makes Vzz more positive, but uneven p orbitals, which aren't counted, often outweigh it.", "Where the asymmetry is near 1, Vzz's sign and axis say little.", "The remaining notes are on the crystal's structure and ground state.", "The crystal lies 32 meV per atom above another structure of this formula, a measured one (COD 9012044) in space group Fd-3m.", "Without a U, the gap in r²SCAN of a compound with moments on an open d shell can be several times too narrow."]}, "run_times": {"this_property": ["r²SCAN single point with electric field gradients (14 atoms, 240 k-points, spin-polarised): 18 s on 16 vCPUs (AMD EPYC).", "r²SCAN single point (14 atoms, 240 k-points, spin-polarised): 34 s on 16 vCPUs (AMD EPYC).", "Together these used 14 vCPU-minutes."]}}